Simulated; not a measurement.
{"material": "amorphous SiO₂/largely crystalline HfO₂ with an oxide layer of 50% La and 50% Nb", "family": "dipole layers between amorphous silica and largely crystalline hafnia", "design": {"dopant": "La", "codopant": "Nb", "share": 50}, "added_cations_1e14_per_cm2": {"La": 3.63, "Nb": 3.63}, "method": "Learned potentials made this structure. NEP89 quenched the two films, and PET-MAD relaxed them, and then, with every mass set to 25 u, melted the middle of the stack at 5000 K, held it at 3200 K for 4.5 ps, cooled it to 1400 K in 9 ps and then to 100 K, and relaxed it. r²SCAN at 500 eV (PAW, Γ point, dipole correction) then relaxed it for up to 12 steps, towards 0.12 eV/Å. Atoms tagged 0 stayed where the potentials put them, and those tagged 2 moved as one body. The undoped stacks' and crystalline oxides' values were calculated beforehand in the DFT code, with the same PAW files. A threshold shift is the vacuum step of a blank, which is the same stack with a layer of HfO₂, less this stack's.", "check_against_measurements": "This method missed its check: for six elements, differences between mean shifts were 0.32 V off, where 0.25 was allowed and predicting no change gives 0.44. That supports a large change's direction, and not its size. The other quantities are unchecked. No measured shift was compared for Nb.", "limits": "There is no silicon channel, gate metal or fixed charge, and the layer was put at the interface by hand. The potentials have no explicit long-range electrostatics. PET-MAD's energies favour large dipoles more than r²SCAN's do, so it probably exaggerates differences between layers. The slab's free faces can set its gap. The melt's height is fixed by an assumed volume for each oxide, which the added thickness mostly repeats.", "note": "This is one small glass. Its step scatters from glass to glass by 0.6 to 1.2 V, depending on the layer, so only the mean of many is a prediction. A state's shares are as the DFT code divides it among the atoms, and another division would give other shares.", "zero_of_the_shifts": "The blank only adds HfO₂ to HfO₂, which should shift nothing, yet its vacuum step lies 0.26 ± 0.05 V from that of the stack with no layer, for an unknown cause. So the zero of these shifts is unsure by about that much, and those from the blank were mostly more negative than the measured ones.", "threshold_shift_of_all_cells_V": {"mean": -0.347, "standard_error": 0.067, "cells": 127, "mean_from_the_stack_with_no_layer": -0.077}, "r2SCAN": {"vacuum_step_hafnia_less_silica_eV": -1.551, "slab_gap_eV": 3.345, "highest_filled_state_shares": {"Si": 0.0, "O": 0.95, "Hf": 0.02, "La": 0.01, "Nb": 0.01}, "lowest_empty_state_shares": {"Si": 0.0, "O": 0.31, "Hf": 0.05, "La": 0.0, "Nb": 0.63}, "threshold_shift_V": -0.362, "largest_force_left_eV_per_angstrom": 0.096, "dopants": {"La": {"effective_coordination_number": 5.7, "oxygen_bond_angstrom": 2.47, "share_of_its_oxygens_on_Si": 0.38, "share_of_its_oxygens_on_Hf": 0.48}, "Nb": {"effective_coordination_number": 4.63, "oxygen_bond_angstrom": 1.92, "share_of_its_oxygens_on_Si": 0.25, "share_of_its_oxygens_on_Hf": 0.5}}, "Si_O_Si_bridges": 42, "oxygens_on_one_Si": 12, "O_O_bonds": 0}, "structure_from_the_learned_potentials": {"cell_angstrom": [10.5, 10.5, 30.0], "elements": "Si Si O O O O Si Si O Si Si Si O O Si O O O O O Si Si Si O Si Si O O Si Si O Si O O O O O Si Si O O O O O O O O O O O Si O Si O O O Si O O O Si O O O O O O O O Si Si O O O O O O O O Hf Hf O Hf Hf O O Hf O O Hf Hf O O O Hf O O O O O O O Hf O O Hf Hf Hf Hf O O Hf Hf O O O Hf Hf O O O O O O Hf O O Hf Hf O O O O Hf O O Hf O O O Hf O Hf O La Nb O O O Nb O O La O O La O O La Nb O O Nb O O O O O", "tags": "010100010111011111010101011000001110111100011011101101011010000110011010122222112222222112211212121211111112222112212221112122121212211111221111111111111111111111111111", "positions_angstrom": [[0.085, 1.847, 6.465], [0.96, 8.007, 9.412], [5.733, 1.923, 9.128], [1.321, 3.082, 11.505], [9.48, 2.924, 5.834], [9.494, 8.159, 6.405], [8.336, 3.964, 6.461], [1.473, 7.694, 17.532], [6.788, 7.422, 6.175], [2.936, 3.208, 11.452], [6.849, 2.001, 10.35], [3.42, 1.412, 13.727], [6.843, 3.628, 5.886], [3.206, 7.2, 12.05], [4.568, 7.948, 11.532], [5.38, 4.256, 18.96], [5.85, 7.172, 12.109], [0.955, 8.691, 10.884], [8.656, 5.58, 6.356], [10.092, 0.216, 11.882], [0.212, 9.227, 6.756], [0.168, 4.215, 11.355], [4.4, 2.756, 8.733], [9.46, 8.048, 15.915], [8.275, 7.118, 6.837], [8.806, 7.1, 9.887], [2.09, 5.78, 14.118], [4.267, 8.167, 5.394], [3.259, 9.254, 6.144], [3.869, 7.798, 8.512], [1.657, 8.867, 6.033], [5.261, 3.991, 6.147], [9.329, 4.304, 12.313], [8.087, 5.918, 10.716], [10.12, 8.588, 13.259], [4.216, 2.88, 5.522], [4.73, 9.478, 12.046], [5.828, 10.498, 12.704], [6.47, 6.629, 13.502], [3.534, 3.27, 9.965], [1.594, 2.156, 5.916], [10.28, 0.24, 6.269], [2.362, 7.375, 8.94], [4.67, 7.946, 9.908], [3.473, 1.885, 12.181], [8.092, 7.309, 8.457], [8.336, 1.687, 9.719], [3.411, 4.577, 12.162], [7.022, 3.498, 10.996], [3.715, 9.208, 7.715], [7.814, 4.69, 11.757], [8.853, 8.448, 10.821], [5.203, 6.975, 6.073], [6.939, 5.115, 13.056], [8.313, 3.641, 8.041], [7.102, 9.876, 13.437], [10.088, 9.068, 11.71], [0.012, 2.103, 8.067], [10.358, 6.806, 9.459], [4.516, 6.73, 7.513], [3.172, 1.799, 6.193], [5.078, 5.465, 5.447], [3.427, 1.845, 7.804], [0.997, 5.603, 11.743], [10.024, 3.842, 9.918], [3.462, 0.288, 5.637], [4.916, 3.97, 7.76], [2.138, 0.351, 13.979], [6.364, 1.012, 11.533], [9.313, 2.744, 8.935], [2.46, 5.84, 12.556], [0.502, 9.185, 8.375], [4.475, 9.421, 17.148], [4.371, 4.269, 22.793], [1.894, 2.514, 24.551], [4.704, 6.019, 24.605], [9.953, 2.512, 24.606], [1.895, 6.016, 24.552], [0.426, 9.463, 20.705], [9.453, 6.068, 19.344], [3.261, 9.516, 23.078], [7.143, 9.517, 24.55], [5.848, 7.765, 24.18], [0.597, 4.261, 24.181], [4.371, 0.767, 22.794], [1.843, 7.766, 22.592], [0.596, 7.762, 24.179], [8.234, 7.786, 19.065], [0.124, 2.373, 13.867], [0.599, 0.762, 24.181], [8.512, 9.515, 23.078], [4.105, 2.299, 17.268], [2.685, 7.76, 18.753], [9.623, 0.763, 22.793], [4.202, 2.491, 19.263], [7.094, 7.762, 22.593], [3.139, 2.512, 14.838], [1.894, 9.514, 24.551], [0.259, 0.512, 18.687], [7.145, 6.017, 24.552], [4.186, 6.098, 17.301], [3.006, 9.4, 20.893], [6.911, 4.17, 20.484], [5.7, 2.504, 20.695], [8.083, 0.407, 18.794], [1.614, 7.788, 20.535], [1.498, 4.237, 20.439], [3.26, 6.018, 23.078], [5.846, 0.765, 24.18], [4.703, 9.515, 24.605], [7.141, 2.514, 24.55], [5.53, 7.612, 16.598], [9.408, 9.501, 19.276], [9.954, 6.013, 24.603], [1.843, 4.265, 22.595], [0.081, 4.422, 18.89], [8.51, 2.512, 23.079], [8.511, 6.013, 23.078], [4.701, 2.518, 24.606], [5.779, 9.511, 20.619], [2.914, 2.532, 20.918], [1.307, 6.308, 16.751], [9.621, 4.261, 22.794], [8.197, 2.533, 20.87], [3.261, 2.517, 23.078], [7.093, 0.764, 22.594], [5.491, 0.81, 18.909], [5.846, 4.266, 24.182], [10.037, 2.464, 18.366], [7.091, 4.266, 22.595], [0.469, 2.453, 20.34], [1.844, 0.767, 22.593], [9.622, 7.764, 22.791], [6.812, 7.751, 20.503], [0.473, 6.075, 20.742], [3.06, 6.087, 20.817], [6.955, 0.817, 20.448], [2.89, 4.324, 18.944], [4.372, 7.767, 22.791], [9.953, 9.512, 24.605], [1.525, 0.726, 20.471], [8.281, 9.548, 20.976], [4.32, 9.543, 19.165], [8.292, 2.615, 17.38], [2.278, 0.683, 16.667], [4.324, 5.863, 19.214], [1.533, 9.037, 16.708], [0.998, 2.605, 17.067], [0.227, 7.756, 18.713], [8.341, 9.008, 14.843], [6.945, 9.179, 16.109], [2.939, 0.679, 19.039], [6.318, 1.234, 16.681], [6.309, 3.486, 15.927], [8.268, 5.996, 20.985], [2.741, 4.314, 16.289], [7.897, 7.291, 13.929], [5.342, 7.663, 18.928], [10.304, 6.366, 14.588], [7.596, 4.469, 16.77], [9.059, 4.826, 15.76], [5.728, 5.977, 20.665], [0.199, 0.678, 13.644], [6.93, 6.264, 16.947], [7.992, 4.73, 18.814], [5.415, 6.914, 14.704], [4.919, 0.731, 13.918], [9.434, 0.155, 14.966]]}, "structure_after_r2SCAN": {"cell_angstrom": [10.5, 10.5, 30.0], "elements": "Si Si O O O O Si Si O Si Si Si O O Si O O O O O Si Si Si O Si Si O O Si Si O Si O O O O O Si Si O O O O O O O O O O O Si O Si O O O Si O O O Si O O O O O O O O Si Si O O O O O O O O Hf Hf O Hf Hf O O Hf O O Hf Hf O O O Hf O O O O O O O Hf O O Hf Hf Hf Hf O O Hf Hf O O O Hf Hf O O O O O O Hf O O Hf Hf O O O O Hf O O Hf O O O Hf O Hf O La Nb O O O Nb O O La O O La O O La Nb O O Nb O O O O O", "tags": "010100010111011111010101011000001110111100011011101101011010000110011010122222112222222112211212121211111112222112212221112122121212211111221111111111111111111111111111", "positions_angstrom": [[0.085, 1.847, 6.465], [0.962, 7.999, 9.398], [5.733, 1.923, 9.128], [1.367, 3.038, 11.492], [9.48, 2.924, 5.834], [9.494, 8.159, 6.405], [8.336, 3.964, 6.461], [1.729, 7.366, 17.33], [6.788, 7.422, 6.175], [2.98, 3.157, 11.405], [6.877, 1.947, 10.32], [3.43, 1.331, 13.555], [6.843, 3.628, 5.886], [3.32, 7.125, 11.996], [4.67, 7.889, 11.484], [5.663, 3.933, 18.699], [5.984, 7.098, 11.956], [0.963, 8.668, 10.875], [8.656, 5.58, 6.356], [10.045, 0.176, 11.849], [0.212, 9.227, 6.756], [0.24, 4.189, 11.326], [4.4, 2.756, 8.733], [9.611, 7.862, 15.848], [8.275, 7.118, 6.837], [8.822, 7.06, 9.866], [2.2, 5.73, 14.067], [4.267, 8.167, 5.394], [3.259, 9.254, 6.144], [3.869, 7.798, 8.512], [1.657, 8.867, 6.033], [5.261, 3.991, 6.147], [9.413, 4.308, 12.294], [8.134, 5.841, 10.659], [10.162, 8.553, 13.228], [4.216, 2.88, 5.522], [4.846, 9.388, 12.07], [5.913, 10.45, 12.694], [6.571, 6.554, 13.361], [3.524, 3.34, 9.915], [1.594, 2.156, 5.916], [10.28, 0.24, 6.269], [2.362, 7.375, 8.94], [4.71, 7.964, 9.87], [3.53, 1.768, 12.0], [8.092, 7.309, 8.457], [8.355, 1.643, 9.672], [3.497, 4.48, 12.17], [7.089, 3.424, 10.983], [3.715, 9.208, 7.715], [7.889, 4.623, 11.708], [8.855, 8.388, 10.826], [5.203, 6.975, 6.073], [7.007, 5.026, 13.0], [8.313, 3.641, 8.041], [7.151, 9.946, 13.569], [10.091, 9.038, 11.683], [0.012, 2.103, 8.067], [10.375, 6.783, 9.439], [4.516, 6.73, 7.513], [3.172, 1.799, 6.193], [5.078, 5.465, 5.447], [3.427, 1.845, 7.804], [1.102, 5.56, 11.706], [10.051, 3.823, 9.913], [3.462, 0.288, 5.637], [4.916, 3.97, 7.76], [2.167, 0.274, 13.827], [6.438, 0.926, 11.496], [9.313, 2.744, 8.935], [2.578, 5.773, 12.514], [0.502, 9.185, 8.375], [4.64, 9.125, 16.933], [4.703, 3.934, 22.538], [2.226, 2.179, 24.296], [5.035, 5.684, 24.35], [10.285, 2.177, 24.351], [2.227, 5.681, 24.297], [0.739, 9.117, 20.537], [9.774, 5.722, 19.056], [3.592, 9.181, 22.823], [7.475, 9.182, 24.295], [6.18, 7.43, 23.925], [0.929, 3.926, 23.926], [4.703, 0.432, 22.539], [2.175, 7.432, 22.338], [0.928, 7.427, 23.924], [8.543, 7.482, 18.816], [0.097, 2.314, 13.772], [0.931, 0.427, 23.926], [8.843, 9.18, 22.823], [4.336, 1.973, 16.998], [2.956, 7.456, 18.501], [9.955, 0.428, 22.538], [4.522, 2.159, 18.998], [7.426, 7.427, 22.338], [3.155, 2.497, 14.578], [2.226, 9.179, 24.296], [0.698, 0.062, 18.427], [7.477, 5.682, 24.298], [4.392, 5.784, 17.105], [3.339, 9.062, 20.642], [7.226, 3.872, 20.216], [6.022, 2.184, 20.435], [8.659, 0.278, 18.684], [1.932, 7.436, 20.295], [1.735, 3.814, 20.201], [3.592, 5.683, 22.823], [6.178, 0.43, 23.926], [5.034, 9.18, 24.35], [7.473, 2.179, 24.295], [5.715, 7.339, 16.419], [9.771, 9.16, 19.086], [10.286, 5.678, 24.348], [2.175, 3.93, 22.34], [0.251, 3.955, 18.736], [8.842, 2.177, 22.824], [8.843, 5.678, 22.823], [5.032, 2.184, 24.351], [6.131, 9.216, 20.36], [3.222, 2.182, 20.667], [1.382, 5.938, 16.692], [9.953, 3.926, 22.539], [8.524, 2.255, 20.624], [3.593, 2.182, 22.823], [7.425, 0.429, 22.339], [5.88, 0.504, 18.608], [6.178, 3.931, 23.927], [10.19, 1.98, 18.194], [7.423, 3.932, 22.34], [0.748, 2.011, 20.132], [2.175, 0.432, 22.338], [9.954, 7.429, 22.536], [7.137, 7.435, 20.245], [0.816, 5.709, 20.444], [3.409, 5.81, 20.579], [7.3, 0.53, 20.186], [3.153, 3.976, 18.749], [4.704, 7.432, 22.536], [10.285, 9.178, 24.35], [1.869, 0.349, 20.235], [8.592, 9.207, 20.732], [4.66, 9.261, 18.934], [8.455, 2.356, 17.183], [2.483, 0.28, 16.511], [4.616, 5.534, 18.993], [1.786, 8.604, 16.362], [1.136, 2.181, 16.873], [0.529, 7.474, 18.533], [8.508, 8.85, 14.807], [7.126, 8.91, 16.079], [3.302, 0.364, 18.821], [6.445, 1.021, 16.216], [6.578, 3.219, 15.57], [8.617, 5.66, 20.723], [2.8, 4.036, 16.175], [7.992, 7.236, 13.774], [5.625, 7.347, 18.711], [10.441, 6.217, 14.446], [7.835, 4.177, 16.504], [9.342, 4.564, 15.574], [6.054, 5.654, 20.417], [0.2, 0.622, 13.603], [7.121, 5.959, 16.626], [8.214, 4.519, 18.534], [5.475, 6.815, 14.512], [4.931, 0.692, 13.848], [9.52, 0.044, 14.99]]}, "run_times": ["melt and quench of 2 cells with the learned potential PET-MAD, 64 runs (168 atoms): 2,417 to 5,120 s each on 4 vCPUs (AMD EPYC, Intel Xeon).", "r²SCAN relaxation, 127 runs (168 atoms): 125 to 1,059 s each on 16 vCPUs (AMD EPYC, Intel Xeon).", "HSE06 single point, 4 runs (168 atoms): 414 to 1,059 s each on 16 vCPUs (AMD EPYC, Intel Xeon)."]}